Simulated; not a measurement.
{"formula": "CdIn2GeAs4", "space_group": "I-42m", "property": "point defect", "of": {"defect": "Sb on Ge's site"}, "method": {"name": "HSE06 supercell at one k-point, with the atoms held where r²SCAN+rVV10 left them after a search in PBEsol, and corrected for its size", "program": "VASP 6.6.1, with our DFT code for the band gap and the permittivities, and pydefect 0.10.1 for the correction", "known_error": "Twenty donors' levels were 0.13 eV from measured ones on average, but the eight deeper than 0.1 eV were 0.3 off and the worst 1.2."}, "notes": ["A shallow level's depth isn't the hybrid's own, since the model takes its mass and permittivity from the study in r²SCAN."], "caution": "Some of these results are doubtful; see the notes after them.", "values": {"host_band_gap_eV": 0.47, "stable_charges": [1, 0], "transition_levels": [{"charges": "+1/0", "above_valence_band_eV": 0.47, "below_conduction_band_eV": 0.0, "kind": "shallow donor"}]}, "structure": {"cell": {"a": 6.024, "c": 11.69}, "sites": [["Cd", "2a", 0, 0, 0], ["In", "4d", 0, 0.5, 0.25], ["Ge", "2b", 0, 0, 0.5], ["As", "8i", 0.235, 0.235, 0.3811]], "relaxed_in": "r²SCAN+rVV10", "starting_structure": "a calculated one from the Alexandria database"}, "ground_state": {"method": "r²SCAN+rVV10", "program": "our DFT code", "energy_above_hull_meV_per_atom": 6, "magnetic_order": "none"}, "notes_on_the_results": {"notes": ["Charges from +1 to −1 were calculated, in a supercell of 48 atoms whose images lie 11.2 Å apart. There, at one mean-value k-point, away from Γ, VASP relaxed ten defect structures with PBEsol, and then, with r²SCAN+rVV10, the best at each charge that the defect held. A relaxation stops, often at its first step in the second functional, once it is predicted to gain under 4 meV more in the first or 8 meV in the second, and that gain is counted. One that runs out of steps may have up to 50 meV left. The size correction (after Kumagai and Oba) uses a static permittivity of 15.4 to 15.5 by axis, from our DFT code's perturbation theory with r²SCAN. That functional gives this crystal a direct gap of only 0.16 eV, so the permittivity is a rough one, from a coarse k-mesh that avoids the points of high symmetry.", "VASP then ran HSE06 on two of the defect's structures and on the perfect cell, with the atoms held. Those are the states that were stable in r²SCAN or might become so, and the hybrid hasn't tested any other charge. The valence-band top is the perfect cell's highest level, moved by r²SCAN's step from its k-point to the true top, and the gap of 0.5 eV is HSE06's by our DFT code.", "As the Fermi level rises through the gap, the defect's charge goes from +1 to 0. (+1/0) is shallow: no deeper state of its electron was found, and a hydrogen-like model with a calculated band mass of 0.051 free-electron masses binds it by under 0.01 eV. No negative state was found to be stable in the gap.", "Counting from the valence-band top, the study from r²SCAN+rVV10's energies, in the same gap, has (+1/0) shallow, under 0.01 eV from the conduction-band bottom by a hydrogen-like model.", "At a charge of +1, it has 4 As at 2.59 Å, where Ge had 4 As at 2.44 Å.", "With so narrow a gap in r²SCAN the bands are far from parabolic, so the band mass is rough, and so is a shallow level's depth. Only the nearest neighbours are listed, so longer bonds may be left out.", "The remaining notes are on the crystal's structure and ground state.", "In r²SCAN+rVV10, a gap as narrow as this crystal's is often half the real one, or less."]}, "run_times": {"this_property": ["Our DFT code, r²SCAN single point, 2 runs (8 atoms): 11 s (75 k-points) and 14 s (200 k-points) on 4 vCPUs (AMD EPYC).", "Our DFT code, r²SCAN single point with band energies, 5 runs (8 atoms, 5×5×5 k-mesh): from 8 s (bands at 4 k-points) to 22 s (bands at 70 k-points) on 4 vCPUs (AMD EPYC), summing to 64 s.", "Our DFT code, HSE06 single point (8 atoms, 75 k-points): 41 s on 16 vCPUs (AMD EPYC).", "Our DFT code, HSE06 single point with band energies (8 atoms, 75 k-points, bands at 3 k-points): 69 s on 16 vCPUs (AMD EPYC).", "Our DFT code, r²SCAN DFPT permittivity and Born charges with their ground state (8 atoms, 75 k-points): 11 min on 4 vCPUs (AMD EPYC).", "Our DFT code, r²SCAN DFPT Γ-point phonons with their ground state (8 atoms, 75 k-points): 10 min on 16 vCPUs (AMD EPYC).", "pydefect, finite-size charge corrections, 11 runs: 2 s each on 4 vCPUs, summing to 22 s.", "Its runs, timed or not, include those on the perfect crystal, and the semilocal search for the defect's structures."]}}